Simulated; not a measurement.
{"formula": "Sr3Ga3Al2", "space_group": "Cmcm", "property": "optical response and colour of a metal", "method": {"name": "r²SCAN", "program": "dft", "known_error": "In our tests on 21 metals, its reflectance near 633 nm missed the measured one by 4 percentage points in the median, but by 19 to 28 in copper, TiN and AuAl₂, and in an earlier test by 38 in VN."}, "notes": ["The spectrum is that of independent particles, without local fields or spin–orbit coupling. The free electrons' damping isn't calculated, but taken as 0.1 eV. The transitions between bands are smeared by 0.1 eV, and their lifetimes, which would smooth peaks and dips, are left out.", "A reflectance is a flat surface's at normal incidence, and the colour is that of its mirror reflection in daylight. They and ε are means over polarisations. The film is free-standing and has that mean ε, and the sunlight is AM1.5G. The sphere is far smaller than the wavelength, and a value for a range is a mean over photon energy.", "The lowest plasmon is taken as the first energy at which ε₁ rises through zero with an ε₂ under 2, or under 5 if that zero is sharp. The strongest peak of energy loss can lie far higher. Over 8 eV ε₁ often grazes zero, so the plasmon can be many eV wide, and another zero could have counted. Its energy hasn't been tested against measurement."], "values": {"unscreened_plasma_energy_of_free_electrons_eV": 2.58, "least_unscreened_plasma_energy_over_polarisations_eV": 1.67, "polarisation_of_plasmon_and_onset": "along a", "lowest_plasmon_eV": 12.06, "interband_onset_eV": null, "reflectance_percent": {"450 nm": 60, "550 nm": 55, "633 nm": 54, "650 nm": 54}, "permittivity_at_633_nm": {"ε1": 4.3, "ε2": 25}, "interband_ε2": {"0.5 eV": 28, "0.75 eV": 22, "1 eV": 20, "1.25 eV": 25, "1.5 eV": 23, "2 eV": 25, "3 eV": 16, "5 eV": 4.2}, "colour_CIELAB": {"L*": 79, "a*": 1, "b*": -3, "C*": 4}, "sunlight_absorbed_by_an_opaque_piece_percent": 45, "daylight_through_a_10_nm_film_percent": 19, "width_of_hyperbolic_range_eV": 0.0, "absorption_of_a_small_sphere_in_water_um2_per_um3": {"400 to 700 nm": 12, "700 to 1350 nm": 4.7}, "mean_interband_ε2_from_800_to_2500_nm": 23}, "structure": {"cell": {"a": 4.648, "b": 11.392, "c": 15.54}, "sites": [["Sr", "4c", 0, 0.1227, 0.25], ["Sr", "8f", 0, 0.4128, 0.1093], ["Ga", "4c", 0, 0.8213, 0.25], ["Ga", "8f", 0, 0.1166, 0.0331], ["Al", "8f", 0, 0.2896, 0.593]], "relaxed_in": "r²SCAN", "starting_structure": "a calculated one from the Alexandria database"}, "ground_state": {"method": "r²SCAN", "program": "dft", "energy_above_hull_meV_per_atom": 16, "magnetic_order": "none"}, "notes_on_the_results": {"notes": ["The free electrons' plasma energy is 2.58 eV (3.4 along a, 1.7 along b and 2.4 along c). The plasmon is given for light polarised along a, where the crystal conducts best. That polarisation's ε₁ first rises through zero at 0.95 eV, but with an ε₂ of 18 that is too damped to count as a plasmon. The lowest zero that is sharp, or has little loss, is the plasmon at 12.06 eV.", "Up to 8 eV, the mean ε₂ of the transitions between bands has a local peak of 25 at 1.9 eV. For light polarised along a, the ε₂ of the transitions between bands is already over 1 at 0.3 eV, the lowest energy that is looked at, so no onset is given. A clear window, in which it stays under 1 just above the plasmon, is looked for only where the plasmon lies under 5 eV.", "At 633 nm, by axis, ε is 7.1 + 18i along a, 1.3 + 33i along b and 4.4 + 25i along c. Depending on the polarisation, it reflects 47% along a, 61% along b and 55% along c, a contrast of 14 points.", "The absorption of a small sphere of it in water has no strong, clear peak between 0.5 and 5 eV, but rises to 128 μm² per μm³ by 5 eV. The sphere's plasmon needs ε₁ near −3.5 and a small ε₂.", "From 0.3 eV, the lowest energy that is looked at, to 0.95 eV, ε₁ is negative for one polarisation and positive for another, and that is the widest of several such stretches. But to count as hyperbolic it has to be larger in size than ε₂ in both, and no such range is 0.05 eV wide. Within that stretch it comes nearest at 0.50 eV, where ε is −21 + 45i along a, 13 + 29i along b and 3.9 + 26i along c."]}, "run_times": {"this_property": ["r²SCAN single point with independent-particle optics (16 atoms, 160 k-points, 40-point k-mesh for the optics, 219 bands, k·p interpolation between the k-points): 52 s on 16 vCPUs (AMD EPYC)."]}}